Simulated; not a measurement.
{"formula": "CsAg2TiCl8", "space_group": "P-1", "property": "magnetic ground state among collinear orders", "method": {"name": "r²SCAN+rVV10", "program": "dft", "known_error": "On insulators without a U in our tests, it told rightly whether a magnet has a net moment or is an antiferromagnet in 124 of 135, missed measured ordered moments by 0.4 μB on average, and gave an order to 9 of 22 that really have none. Its competing phases and elements may have used any of our builds. Put on one zero, their energies agreed within 0.13 meV per atom in nine of ten, but about one magnetic run in fifty ended in another state."}, "notes": ["The moments are spins alone, and a site's is that within a sphere whose radius is about 0.4 of its atom's shortest bond.", "A label such as Cl2 counts that element's sites, in the structure's order."], "caution": "Some of these results are doubtful; see the notes after them.", "values": {"magnetic_order": "antiferromagnetic", "kind_of_order_is_decided_in_this_method": true, "net_moment_μB_per_formula_unit": 0.0, "site_moments_μB": {"Ag": [0.18, -0.18], "Cl2": [0.03, -0.03], "Cl3": [0.03, -0.03], "Cl4": [0.13, -0.13]}, "list_of_orders": [{"order": "the ground state's order (spins opposed in none of the Ag–Ag pairs at 4.81 Å, none at 6.28 Å and all at 6.69 Å)", "energy_meV_per_magnetic_atom": -3.5}, {"order": "spins opposed in all of the Ag–Ag pairs at 4.81 Å, all at 6.28 Å and all at 6.69 Å", "energy_meV_per_magnetic_atom": -3.4}, {"order": "spins opposed in all of the Ag–Ag pairs at 4.81 Å, none at 6.28 Å and all at 6.69 Å", "energy_meV_per_magnetic_atom": -2.5}, {"order": "spins opposed in all of the Ag–Ag pairs at 4.81 Å, all at 6.28 Å and none at 6.69 Å", "energy_meV_per_magnetic_atom": 0.0}, {"order": "parallel spins", "energy_meV_per_magnetic_atom": 0}]}, "structure": {"cell": {"a": 6.276, "b": 6.685, "c": 8.035, "alpha": 74.76, "beta": 84.64, "gamma": 90.33}, "sites": [["Cs", "1a", 0, 0, 0], ["Ag", "2i", 0.4412, 0.4917, 0.2107], ["Ti", "1g", 0, 0.5, 0.5], ["Cl", "2i", 0.0987, 0.5192, 0.7715], ["Cl", "2i", 0.274, 0.7479, 0.365], ["Cl", "2i", 0.2343, 0.2303, 0.4991], ["Cl", "2i", 0.4911, 0.2133, 0.0657]], "relaxed_in": "r²SCAN+rVV10", "starting_structure": "a calculated one from the Alexandria database"}, "ground_state": {"method": "r²SCAN+rVV10", "program": "dft", "energy_above_hull_meV_per_atom": 64}, "notes_on_the_results": {"notes": ["By their coarse meshes of k-points, the list's energies can be several meV off.", "Spins are parallel out to 6.28 Å, and opposed in all of the Ag–Ag pairs at 6.69 Å and in half at 6.75 Å. The spins form alternating (010) layers, 6.4 Å apart.", "This is the lowest state found from 15 collinear starts. The list's distances and energies, per Ag, are from rougher runs with fewer k-points, on the structure relaxed from parallel spins. With the full k-points, and relaxed only where that promised a gain, this state lies 3.5 meV per Ag below parallel spins. Relaxing this order promised next to no gain, so its structure is the one to which the parallel start relaxed. The list leaves out the state without moments, which lies at +14.6.", "In r²SCAN+rVV10, a gap as narrow as this crystal's is often half the real one, or less."]}}